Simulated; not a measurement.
{"formula": "Rb2Zr(PO4)2", "space_group": "P-3", "property": "orbital make-up of the electronic states", "method": {"name": "r²SCAN, with Löwdin's projections of the states", "program": "our DFT code", "known_error": "In our tests on 61 crystals, our DFT code and VASP agreed within 0.05 eV on a centre and 1 point on a share nine times in ten, but another choice of orbitals often changes a share by 10 to 60% of itself, and typically moves a centre by 0.1 eV, or by 0.3 for an early metal's d and 0.7 for a metal's p."}, "notes": ["Our DFT code projects the states on free atoms' orbitals, made orthogonal by Löwdin's method, and our own script averages over energy, so counts and shares are approximate.", "A shell's centre is the mean energy of the middle 80% of its filled states, over all its element's atoms, and its marks are the means around their 10% and 90% points. Its count includes its share of the bonds, so a formally empty shell has one too.", "What a shell has below the lowest energy that is counted, as in the 2s bands of N, O and F, is left out, so its count can be short.", "Energies are from the valence-band top, and states are counted down to −12 eV, or −17 for Rb 4p. A shell may have gaps between its marks, so its centre is a mean and needn't be a level. Weight in a distant band can pull a mark far out, and the centre too.", "The shares of the highest filled and the lowest empty state are means over any states that are degenerate with them. Those within 0.3 eV can differ, since a flatter band nearby can outweigh that state.", "The rest of the states lies in shells that aren't named, such as most elements' outer s, or in no orbital, as between the atoms. Most metals' empty p shells aren't projected on, so their neighbours' counts and shares take in part of that weight.", "These states are calculated without spin–orbit coupling, which would split Rb 4p.", "The remaining notes are on the crystal's structure and ground state.", "The gap in r²SCAN is typically 20 to 30% too narrow, by our tests."], "structure": {"cell": {"a": 5.303, "c": 9.234}, "sites": [["Rb", "2d", "1/3", "2/3", 0.3454], ["Zr", "1a", 0, 0, 0], ["P", "2d", "1/3", "2/3", 0.8116], ["O", "2d", "1/3", "2/3", 0.6479], ["O", "6g", 0.1117, 0.3608, 0.8695]], "relaxed_in": "r²SCAN", "starting_structure": "a calculated one, made by putting other elements into a structure from the Materials Project or the Crystallography Open Database and relaxing it with the learned potential PET-OMat"}, "values": {"filled_shells": {"Rb 4p": {"electrons_per_atom": 6.0, "centre_eV": -8.57, "lower_mark_eV": -8.7, "upper_mark_eV": -8.3}, "Zr 4d": {"electrons_per_atom": 1.7, "centre_eV": -3.86, "lower_mark_eV": -7.3, "upper_mark_eV": -1.1}, "P 3p": {"electrons_per_atom": 1.0, "centre_eV": -4.67, "lower_mark_eV": -6.2, "upper_mark_eV": -2.1}, "O 2p": {"electrons_per_atom": 5.0, "centre_eV": -2.37, "lower_mark_eV": -5.9, "upper_mark_eV": -0.2}}, "shares_within_0.3_eV_of_the_valence_band_top_percent": {"O 2p": 97, "the rest": 2}, "shares_within_0.3_eV_of_the_conduction_band_bottom_percent": {"Zr 4d": 80, "O 2p": 10, "P 3p": 4, "the rest": 6}, "shares_of_the_highest_filled_state_percent": {"O 2p": 98, "Zr 4d": 1, "the rest": 1}, "shares_of_the_lowest_empty_state_percent": {"Zr 4d": 77, "P 3p": 8, "O 2p": 7, "the rest": 8}}, "ground_state": {"method": "r²SCAN", "program": "our DFT code", "energy_above_hull_meV_per_atom": 0, "magnetic_order": "none"}, "notes_on_the_results": {"notes": ["The highest energy at which Rb 4p holds most of the states is −8.42 eV, and the next band begins 0.45 eV above that."]}, "run_times": {"this_property": ["Our DFT code, r²SCAN single point with density of states (13 atoms, 108 k-points, 864-point k-mesh for the density of states): 21 s on 16 vCPUs (Intel Xeon)."]}}